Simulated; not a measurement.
{"formula": "InSn4Bi", "space_group": "C2/m", "property": "optical response and colour of a metal", "method": {"name": "r²SCAN", "program": "dft", "known_error": "In our tests on 21 metals, its reflectance near 633 nm missed the measured one by 4 percentage points in the median, but by 19 to 28 in copper, TiN and AuAl₂, and in an earlier test by 38 in VN."}, "notes": ["The spectrum is that of independent particles, without local fields or spin–orbit coupling. The free electrons' damping isn't calculated, but taken as 0.1 eV. The transitions between bands are smeared by 0.1 eV, and their lifetimes, which would smooth peaks and dips, are left out.", "A reflectance is a flat surface's at normal incidence, and the colour is that of its mirror reflection in daylight. They and ε are means over polarisations. The film is free-standing and has that mean ε, and the sunlight is AM1.5G. The sphere is far smaller than the wavelength, and a value for a range is a mean over photon energy. The dip is the lowest clear local minimum from 390 to 750 nm, and its place is only rough.", "The lowest plasmon is taken as the first energy at which ε₁ rises through zero with an ε₂ under 2, or under 5 if that zero is sharp. The strongest peak of energy loss can lie far higher. Over 8 eV ε₁ often grazes zero, so the plasmon can be many eV wide, and another zero could have counted. Its energy hasn't been tested against measurement.", "The remaining notes are on the crystal's structure and ground state.", "r²SCAN puts grey tin, the reference for Sn, about 0.1 eV per atom too far below white tin, the metal (against the real difference in Mehl et al., arXiv:2010.07168). So a metal's formation energy can be about 0.1 eV too high for each Sn atom, as our fit to measured intermetallics also finds, with a wide scatter. That changes its energy above the hull only where elemental Sn is a competing phase."], "structure": {"cell": {"a": 8.954, "b": 5.446, "c": 7.004, "beta": 94.39}, "sites": [["In", "2a", 0, 0, 0], ["Sn", "4i", 0.33, 0, 0.3178], ["Sn", "4i", 0.3389, 0, 0.8726], ["Bi", "2c", 0, 0, 0.5]], "relaxed_in": "r²SCAN", "starting_structure": "a calculated one from the Alexandria database"}, "values": {"unscreened_plasma_energy_of_free_electrons_eV": 8.65, "least_unscreened_plasma_energy_over_polarisations_eV": 7.43, "polarisation_of_plasmon_and_onset": "in the direction in which the crystal conducts best", "lowest_plasmon_eV": 13.4, "interband_onset_eV": null, "reflectance_percent": {"450 nm": 81, "550 nm": 81, "633 nm": 79, "650 nm": 79}, "permittivity_at_633_nm": {"ε1": -30, "ε2": 31}, "dip_in_reflectance": {"wavelength_nm": 720, "reflectance_percent": 76}, "interband_ε2": {"0.5 eV": 106, "0.75 eV": 59, "1 eV": 38, "1.25 eV": 35, "1.5 eV": 29, "2 eV": 28, "3 eV": 11, "5 eV": 2.3}, "plasmonic_quality_−ε1/ε2_at_633_nm": 0.96, "colour_CIELAB": {"L*": 92, "a*": -1, "b*": 0, "C*": 1}, "sunlight_absorbed_by_an_opaque_piece_percent": 17, "daylight_through_a_10_nm_film_percent": 12, "width_of_hyperbolic_range_eV": 0.0, "absorption_of_a_small_sphere_in_water_um2_per_um3": {"400 to 700 nm": 6.2, "700 to 1350 nm": 2.1}, "mean_interband_ε2_from_800_to_2500_nm": 48}, "ground_state": {"method": "r²SCAN", "program": "dft", "energy_above_hull_meV_per_atom": 219, "magnetic_order": "none"}, "notes_on_the_results": {"notes": ["The free electrons' plasma energy is 8.65 eV (9.2 at 3° from a, 9.2 along b and 7.4 nearly perpendicular to the ab plane). The plasmon is given for light polarised in the direction in which the crystal conducts best. With the transitions between bands, the lowest plasmon lies at 13.40 eV, where that polarisation's ε₁ rises through zero and ε₂, with the free electrons' part, is 0.21.", "For light polarised in the direction in which the crystal conducts best, the ε₂ of the transitions between bands is already over 1 at 0.3 eV, the lowest energy that is looked at, so no onset is given. A clear window, in which it stays under 1 just above the plasmon, is looked for only where the plasmon lies under 5 eV.", "At 633 nm, by axis, ε is −40 + 26i perpendicular to the bc plane, −34 + 26i along b and −15 + 40i along c. Depending on the polarisation, the reflectance runs from 71 to 85%, a contrast of 14 points.", "The absorption of a small sphere of it in water has no strong, clear peak between 0.5 and 5 eV, but rises to 84 μm² per μm³ by 5 eV. The sphere's plasmon needs ε₁ near −3.5 and a small ε₂."]}, "run_times": {"this_property": ["r²SCAN single point with independent-particle optics (6 atoms, 360 k-points, 47 empty bands): 83 min on 4 vCPUs (AMD EPYC)."]}}